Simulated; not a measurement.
{"formula": "In2U3Se6", "space_group": "C2/m", "property": "altermagnetism and spin splitting", "method": {"name": "r²SCAN+rVV10", "program": "dft", "known_error": "Its classing of a given order agreed with a second analysis for all 137 antiferromagnets in our tests, so it is as sure as the calculated order and structure."}, "notes": ["The values leave out spin–orbit coupling.", "The remaining notes are on the crystal's structure and ground state.", "A partly filled 5f shell has several states in r²SCAN, and a calculation can end in one that is up to 0.1 eV per atom above the lowest, with another gap and another ranking of the magnetic orders. In our tests, r²SCAN's volumes for metals with moments on uranium ran from 4% too small to 7% too large.", "The moments on uranium are the spins alone, without the orbital moment, which opposes the spin and is usually as large or larger. The real moments on uranium, and their order, may be quite different, and in many such metals they vanish.", "DFT can miss strong correlation in the 5f bands of uranium, so the real states at the Fermi level may be quite different.", "r²SCAN+rVV10 can give a metal moments that are too large, or that the real one lacks, and can choose the wrong order."], "caution": "The crystal's structure or ground state is in some doubt; see the notes after the results.", "structure": {"cell": {"a": 7.181, "b": 12.454, "c": 8.043, "beta": 107.32}, "sites": [["In", "4g", 0, 0.1673, 0], ["U", "2c", 0, 0, 0.5], ["U", "4h", 0, 0.3341, 0.5], ["Se", "4i", 0.2582, 0, 0.2855], ["Se", "8j", 0.236, 0.1667, 0.7125]], "relaxed_in": "r²SCAN+rVV10", "starting_structure": "a calculated one from the Alexandria database"}, "values": {"is_altermagnet": false, "largest_spin_moment_within_a_sphere_μB": 2.43}, "ground_state": {"method": "r²SCAN+rVV10", "program": "dft", "energy_above_hull_meV_per_atom": 95, "magnetic_order": "antiferromagnetic", "kind_of_order_is_decided_in_this_method": false}, "notes_on_the_results": {"notes": ["In the calculated order, spins are parallel out to 7.19 Å, and opposed in all of the U1–U2 pairs at 8.04 Å and in all of the U1–U1 pairs at 8.04 Å. An element's sites are numbered as they come in the structure. The real crystal's pattern can be another.", "It isn't an altermagnet, since a translation takes one spin's atoms to the other's, which makes the two spins' bands the same at every k-point. None of the orders that were searched is one.", "The remaining notes are on the crystal's structure and ground state.", "The magnetic order is undecided, since the lowest states are too close to rank with confidence."]}}